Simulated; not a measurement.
{"material": "amorphous Nb₆₃Ti₃₇ oxide", "family": "optical oxide films and glasses", "design": {"base": "Ti", "second": "Nb", "second_percent": 63, "third": null, "third_percent": 0, "fourth": null, "fourth_percent": 0}, "nominal_atomic_percent": {"Nb": 19.0, "O": 69.83, "Ti": 11.16}, "method": "One cell of this glass, which learned potentials quenched from the melt and DFT then relaxed. One cell's values scatter about the glass's. Springs kept the hot anions from pairing. So fast a quench leaves more disorder than a real glass has, and the composition may really crystallise or unmix. VASP then calculated the cells in r²SCAN+rVV10 at one k-point, without spin. A learned potential proposes how the ions follow a strain or a field, and directions in which it slides are pinned. That can leave one cell's modulus a fifth too high. The moduli are Voigt's averages, an upper bound. Neighbours are counted within 1.32 times the cation's usual distance to its three nearest anions, and their means are over the cations. The mean bond length averages each kind of bond's median. The formation energy is from the elements' crystals and molecules, with no correction. The electrons' responses are plain r²SCAN's. The spectrum is of independent electrons on a finer mesh, with the empty bands raised by HSE06's shift. Tauc's line is fitted where α is 30,000 to 200,000 per cm, and no gap is given where it ends well below the cells' lowest transitions. The index is at 633 nm, from ε∞ in a finite field, with that spectrum's dispersion.", "check_against_measurements": {"summary": "Against measurements on dense films and bulk glasses of oxides and oxynitrides, this method's mean error, and its root-mean-square error in a change, were: density 1% low and 5% (45 cases); Young's modulus 18% low and 21% (29 cases); index 1% high and 3% (34 cases); dielectric constant κ 3% low and 37% (76 cases); Tauc gap 13% low and 23% (31 cases, and 1 with no value). Over amorphous materials of all sorts, they were 1% high and 2% for 50 bond lengths, and 1% high and 13% for 53 coordination numbers. No formation energy or thermal conductivity was compared.", "properties": {"density": {"bar": "met", "least_change_taken_as_resolved": "12%"}, "Young's modulus": {"bar": "missed, with an error in a change of 21% (23% among films), against a bar of 11% and 64% for predicting no change", "least_change_taken_as_resolved": "26%"}, "refractive index": {"bar": "missed, with an error in a change of 4.1% among films, against a bar of 3.5% and 19% for predicting no change", "least_change_taken_as_resolved": "7%"}, "dielectric constant κ": {"bar": "missed, with an error in a change of 37% (45% among films), against a bar of 15% and 90% for predicting no change", "least_change_taken_as_resolved": "57%"}, "Tauc gap": {"bar": "missed, with an error in a change of 23%, against a bar of 9% and 39% for predicting no change", "least_change_taken_as_resolved": "26%"}, "mean bond length": {"bar": "missed, with an error in a change of 2.7% among films, against a bar of 2% and 22% for predicting no change", "least_change_taken_as_resolved": "4%"}, "mean coordination number": {"bar": "missed, with an error in a change of 13% (15% among films), against a bar of 10% and 69% for predicting no change", "least_change_taken_as_resolved": "17%"}}}, "atoms_in_the_cell": {"Nb": 18, "O": 67, "Ti": 11}, "density_g_per_cm3": 4.309, "youngs_modulus_gpa": 79.894, "mean_coordination": 5.586, "mean_bond_length_angstrom": 1.959, "formation_energy_ev_per_atom": -2.991, "static_dielectric_constant": 27.162, "refractive_index": 2.282, "tauc_gap_ev": 4.126, "bulk_modulus_gpa": 52.233, "shear_modulus_gpa": 32.084, "electronic_dielectric_constant": 4.919, "hse06_gap_between_levels_at_gamma_ev": 4.186, "failures": [], "structure_from_the_learned_potential": {"cubic_cell_side_angstrom": 10.791, "positions_angstrom": {"Nb": [[3.354, 5.822, 5.005], [10.286, 0.204, 10.502], [6.271, 8.77, 9.186], [1.556, 3.662, 6.913], [5.318, 6.504, 2.01], [8.484, 1.825, 2.955], [9.233, 3.861, 7.246], [3.596, 2.48, 2.83], [0.39, 1.147, 5.276], [10.314, 5.573, 4.25], [0.384, 2.909, 1.493], [7.767, 4.616, 1.93], [10.647, 6.079, 0.935], [1.725, 10.061, 2.401], [2.911, 7.505, 10.241], [4.098, 10.641, 6.758], [6.326, 2.71, 7.944], [4.395, 10.33, 0.663]], "O": [[7.861, 4.476, 8.534], [6.474, 2.052, 9.669], [2.053, 9.933, 6.293], [5.186, 1.354, 7.213], [4.371, 10.637, 4.925], [6.549, 7.827, 2.095], [1.113, 4.774, 5.122], [8.946, 6.854, 8.726], [1.754, 3.142, 2.694], [2.063, 2.112, 5.907], [0.627, 5.903, 2.6], [9.951, 2.042, 4.307], [1.088, 1.551, 0.249], [3.116, 4.796, 6.8], [8.816, 9.124, 3.132], [9.122, 4.73, 5.629], [1.419, 8.768, 3.635], [8.571, 8.401, 6.225], [10.286, 10.306, 5.529], [1.187, 6.831, 10.688], [6.09, 6.816, 8.592], [7.682, 2.84, 1.175], [0.393, 9.954, 1.16], [5.281, 1.956, 3.84], [7.575, 3.365, 3.662], [5.248, 10.023, 2.296], [0.281, 8.378, 7.232], [0.619, 0.729, 8.869], [7.692, 9.529, 8.351], [9.021, 1.492, 10.006], [10.594, 2.458, 6.765], [1.289, 0.646, 3.681], [2.054, 8.998, 9.371], [9.666, 7.694, 1.043], [0.498, 4.271, 0.276], [2.845, 0.345, 8.174], [6.119, 5.107, 3.09], [3.91, 4.05, 4.193], [0.078, 4.621, 7.83], [2.293, 7.244, 5.631], [6.152, 10.448, 10.488], [5.035, 9.296, 7.541], [2.934, 9.088, 1.168], [3.984, 6.67, 3.402], [10.472, 7.213, 4.884], [4.31, 3.226, 1.476], [3.753, 1.022, 10.482], [3.233, 0.665, 2.131], [7.163, 0.704, 2.087], [8.884, 5.339, 0.297], [4.495, 8.778, 10.164], [6.504, 5.455, 0.665], [5.169, 4.187, 8.523], [2.255, 3.094, 8.615], [8.04, 2.294, 7.267], [6.133, 3.759, 6.122], [6.593, 9.316, 4.629], [3.967, 6.506, 0.684], [3.369, 6.577, 8.738], [8.761, 5.872, 3.009], [8.577, 10.183, 0.43], [4.885, 6.257, 5.941], [9.889, 1.324, 1.699], [9.705, 3.717, 2.418], [7.315, 7.855, 10.495], [10.21, 9.548, 9.196], [7.791, 0.651, 4.431]], "Ti": [[7.668, 6.002, 9.695], [8.385, 9.594, 4.824], [5.834, 3.65, 4.434], [2.287, 1.543, 9.481], [1.052, 8.514, 5.486], [1.187, 9.849, 8.132], [4.686, 5.704, 7.759], [8.237, 8.667, 1.454], [5.943, 10.773, 3.816], [7.449, 1.123, 0.161], [9.248, 8.43, 7.881]]}}, "structure_relaxed_by_dft": {"cubic_cell_side_angstrom": 10.802, "positions_angstrom": {"Nb": [[3.34, 5.808, 5.01], [10.298, 0.202, 10.506], [6.28, 8.807, 9.21], [1.559, 3.672, 6.937], [5.316, 6.509, 2.006], [8.495, 1.826, 2.97], [9.233, 3.876, 7.254], [3.58, 2.477, 2.841], [0.39, 1.169, 5.271], [10.336, 5.572, 4.256], [0.378, 2.904, 1.498], [7.778, 4.623, 1.923], [10.639, 6.076, 0.928], [1.703, 10.093, 2.388], [2.901, 7.521, 10.276], [4.112, 10.642, 6.776], [6.338, 2.714, 7.955], [4.395, 10.331, 0.671]], "O": [[7.852, 4.496, 8.518], [6.492, 2.05, 9.688], [2.092, 9.926, 6.308], [5.208, 1.338, 7.243], [4.4, 10.653, 4.944], [6.553, 7.834, 2.107], [1.151, 4.808, 5.116], [8.967, 6.868, 8.738], [1.754, 3.161, 2.697], [2.067, 2.133, 5.899], [0.622, 5.895, 2.591], [9.944, 2.066, 4.316], [1.089, 1.54, 0.26], [3.109, 4.809, 6.821], [8.839, 9.14, 3.123], [9.141, 4.73, 5.621], [1.423, 8.813, 3.644], [8.594, 8.422, 6.231], [10.332, 10.317, 5.499], [1.168, 6.84, 10.695], [6.101, 6.816, 8.623], [7.682, 2.835, 1.185], [0.363, 9.954, 1.152], [5.297, 1.956, 3.822], [7.588, 3.371, 3.666], [5.251, 10.028, 2.297], [0.29, 8.404, 7.238], [0.626, 0.742, 8.882], [7.713, 9.545, 8.367], [9.049, 1.519, 10.038], [10.611, 2.476, 6.757], [1.27, 0.686, 3.657], [2.061, 9.037, 9.399], [9.657, 7.691, 1.05], [0.472, 4.258, 0.271], [2.843, 0.376, 8.164], [6.118, 5.098, 3.066], [3.919, 4.033, 4.215], [0.072, 4.626, 7.844], [2.3, 7.255, 5.631], [6.157, 10.444, 10.495], [5.039, 9.293, 7.577], [2.909, 9.106, 1.159], [3.995, 6.649, 3.421], [10.492, 7.216, 4.881], [4.306, 3.221, 1.487], [3.762, 1.014, 10.496], [3.234, 0.656, 2.132], [7.179, 0.689, 2.095], [8.876, 5.331, 0.289], [4.516, 8.76, 10.214], [6.495, 5.474, 0.656], [5.176, 4.191, 8.508], [2.262, 3.096, 8.625], [8.069, 2.293, 7.306], [6.162, 3.722, 6.12], [6.61, 9.309, 4.619], [3.924, 6.509, 0.718], [3.37, 6.611, 8.76], [8.778, 5.869, 2.995], [8.588, 10.195, 0.417], [4.887, 6.24, 5.962], [9.896, 1.318, 1.717], [9.702, 3.713, 2.408], [7.328, 7.855, 10.506], [10.226, 9.566, 9.194], [7.803, 0.638, 4.448]], "Ti": [[7.657, 6.03, 9.695], [8.404, 9.594, 4.811], [5.845, 3.645, 4.428], [2.3, 1.546, 9.5], [1.064, 8.528, 5.493], [1.203, 9.874, 8.141], [4.692, 5.729, 7.778], [8.23, 8.677, 1.443], [5.958, 10.779, 3.821], [7.467, 1.134, 0.164], [9.267, 8.446, 7.893]]}}, "run_times": ["melt and quench on the learned potential PET-MAD-S 1.6, 6 runs (96 to 103 atoms): 3,905 to 5,103 s each on 4 vCPUs (Intel Xeon).", "r²SCAN+rVV10 relaxation in VASP, 6 runs (96 to 103 atoms): 525 to 2,085 s each on 16 vCPUs (AMD EPYC, Intel Xeon).", "r²SCAN response to a field in VASP, 4 runs (96 to 103 atoms): 1,938 to 4,018 s each on 16 vCPUs (AMD EPYC, Intel Xeon).", "r²SCAN+rVV10 force constants in VASP, 4 runs (96 to 103 atoms): 627 to 837 s each on 16 vCPUs (AMD EPYC, Intel Xeon).", "r²SCAN+rVV10 elastic constants in VASP, 5 runs (96 to 103 atoms): 977 to 2,019 s each on 16 vCPUs (AMD EPYC, Intel Xeon).", "HSE06 levels in VASP, 4 runs (96 to 103 atoms): 210 to 528 s each on 16 vCPUs (AMD EPYC, Intel Xeon).", "r²SCAN optical spectrum in VASP, 4 runs (96 to 103 atoms): 498 to 1,816 s each on 16 vCPUs (AMD EPYC).", "r²SCAN response to a field in VASP (again, by damped steps, as the Born charges had missed their sum rule) (103 atoms): 5,312 s on 16 vCPUs (AMD EPYC).", "r²SCAN response to a field in VASP (again, by damped steps, as the Born charges had missed their sum rule), with no result: 7,841 s on 16 vCPUs (AMD EPYC).", "r²SCAN+rVV10 elastic constants in VASP, with no result: 1,165 s on 16 vCPUs (AMD EPYC)."]}